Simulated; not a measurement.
{"formula": "BaAl(BO3)F2", "space_group": "P-62c", "property": "point defect", "of": {"defect": "V on Al's site"}, "method": {"name": "DD-RSH-CAM supercell at one k-point, with the atoms held where r²SCAN left them after a search in PBEsol, and corrected for its size", "program": "Our DFT code for the hybrid's energies, with VASP 6.6.1 for the search and the defect's orbitals, our DFT code for the band gap and the permittivities, and pydefect 0.10.1 for the correction", "known_error": "Only four levels of V to Ni in semiconductors were checked, which were 0.5 eV from measured ones on average and up to 1.2. Those checks against measurement, and any on this hybrid's levels in the notes, took its energies from VASP, and weren't repeated with our DFT code's, which are used here."}, "notes": ["Charges from +2 to −2 were calculated, in a supercell of 64 atoms whose images lie 9.8 Å apart. There, at one mean-value k-point, away from Γ, VASP relaxed 26 defect structures with PBEsol, and then, with r²SCAN, the best at each charge that the defect held. A relaxation stops, often at its first step in the second functional, once it is predicted to gain under 4 meV more in the first or 8 meV in the second, and that gain is counted. One that runs out of steps may have up to 50 meV left. The size correction (after Kumagai and Oba) uses a static permittivity of 8.7 to 9.3 by axis.", "Where V has a partly filled d or f shell, its levels are less sure, since its structures and spins come from semilocal functionals, and a hybrid too can misplace such a shell.", "Only the nearest neighbours are listed, so longer bonds may be left out.", "The remaining notes are on the crystal's structure and ground state.", "The gap in r²SCAN is typically 20 to 30% too narrow, by our tests."], "caution": "Some of these results are doubtful; see the notes after them.", "values": {"host_band_gap_eV": 10.95, "stable_charges": [2, 1, 0, -1, -2], "transition_levels": [{"charges": "+2/+1", "above_valence_band_eV": 2.06, "below_conduction_band_eV": 8.89}, {"charges": "+1/0", "above_valence_band_eV": 4.17, "below_conduction_band_eV": 6.78}, {"charges": "0/-1", "above_valence_band_eV": 7.26, "below_conduction_band_eV": 3.69}, {"charges": "-1/-2", "above_valence_band_eV": 10.63, "below_conduction_band_eV": 0.32}]}, "structure": {"cell": {"a": 4.887, "c": 9.372}, "sites": [["Ba", "2a", 0, 0, 0], ["Al", "2c", "1/3", "2/3", 0.25], ["B", "2d", "2/3", "1/3", 0.25], ["O", "6h", 0.3829, 0.0555, 0.25], ["F", "4f", "1/3", "2/3", 0.0538]], "relaxed_in": "r²SCAN", "starting_structure": "a calculated one from the Materials Project"}, "ground_state": {"method": "r²SCAN", "program": "our DFT code", "energy_above_hull_meV_per_atom": 0, "magnetic_order": "none"}, "notes_on_the_results": {"notes": ["VASP then ran DD-RSH-CAM on five of the defect's structures and on the perfect cell, with the atoms held. Those are the states that were stable in r²SCAN or might become so, with any other spin that lay lowest in PBEsol but that neither of the two could hold, and the hybrid hasn't tested any other charge. The valence-band top is the perfect cell's highest level, moved by r²SCAN's step from its k-point to the true top, and the gap of 11.0 eV is DD-RSH-CAM's by our DFT code. DD-RSH-CAM's share of exact exchange falls from 100% at short range to 38% at long range, which is the inverse of the crystal's electronic permittivity, and is half way between at 0.3 Å. Our DFT code then ran each of VASP's DD-RSH-CAM supercells again, with its own PAW files, starting from VASP's spins, and sought no other spin. The hybrid's energies and forces, the potentials for its size corrections and the perfect cell's levels are all our DFT code's. VASP's runs give only the shapes and heights of the defect's orbitals, which decide whether a state counts, and the atoms' shares of the spin.", "As the Fermi level rises through the gap, the defect's charge goes from +2 to +1, then 0, then −1, then −2. (+2/+1) lies 2.06 eV above the valence-band top and 8.89 eV below the conduction-band bottom. (+1/0) lies 4.17 eV above the valence-band top and 6.78 eV below the conduction-band bottom. (0/−1) lies 7.26 eV above the valence-band top and 3.69 eV below the conduction-band bottom. (−1/−2) lies 10.63 eV above the valence-band top and 0.32 eV below the conduction-band bottom.", "At a charge of +2, it has 3 O at 1.74 Å and 2 F at 1.85 Å, where Al had 3 O at 1.79 Å and 2 F at 1.84 Å. At a charge of +1, with one unpaired electron and 91% of the atoms' spin on one V, it has 3 O at 1.77 to 1.84 Å and 2 F at 1.91 Å, where Al had 3 O at 1.79 Å and 2 F at 1.84 Å. At a charge of 0, with two unpaired electrons and 97% of the atoms' spin on one V, it has 3 O at 1.89 Å and 2 F at 2.00 Å, where Al had 3 O at 1.79 Å and 2 F at 1.84 Å. At a charge of −1, with three unpaired electrons and 98% of the atoms' spin on one V, it has 3 O at 2.00 to 2.06 Å and 2 F at 2.06 Å, where Al had 3 O at 1.79 Å and 2 F at 1.84 Å. At a charge of −2, with four unpaired electrons and 95% of the atoms' spin on one V, it has 3 O at 2.11 Å and 2 F at 2.14 Å, where Al had 3 O at 1.79 Å and 2 F at 1.84 Å.", "At a charge of +2, DD-RSH-CAM leaves a force of 2.0 eV/Å, net of any in the perfect cell, on an atom, so that state might gain up to some tenths of an eV by relaxing.", "In the study in r²SCAN, the last electron at a charge of −2 is bound hardly more deeply, if at all, than one that traps itself in the perfect crystal, which gains 1.10 eV with its self-interaction avoided. So it may belong or pass to the host, and that charge may not be stable. In our tests on nine oxides of Zn, Cd or main-group metals, DD-RSH-CAM's gap was always wider than the measured one, by 0.7 eV on average. So this gap may be too wide, and levels may lie nearer one edge or both than is given."]}, "run_times": {"this_property": ["Our DFT code, r²SCAN DFPT permittivity and Born charges with their ground state (16 atoms, 75 k-points, further k-points of its own for the field's response): 10 s on 16 vCPUs (AMD EPYC).", "Our DFT code, RPA@r²SCAN dielectric matrix at one q-point with its ground state (16 atoms, 4 k-points, 808 empty bands, 150 eV screening cutoff): 11 s on 16 vCPUs (Intel Xeon).", "Our DFT code, DD-RSH-CAM single point (16 atoms, 32 k-points): 25 s on 16 vCPUs (Intel Xeon).", "Our DFT code, DD-RSH-CAM's screened stand-in single point with band energies (16 atoms, 32 k-points, bands at 2 k-points): 33 s on 16 vCPUs (Intel Xeon).", "Our DFT code, r²SCAN single point (16 atoms, 75 k-points): 14 s on 4 vCPUs (Intel Xeon).", "Our DFT code, HSE06 single point with band energies (16 atoms, 32 k-points, bands at 2 k-points): 30 s on 16 vCPUs (Intel Xeon).", "Our DFT code, r²SCAN single point with band energies (16 atoms, 108 k-points, bands at 4 k-points): 19 s on 4 vCPUs (Intel Xeon).", "Our DFT code, r²SCAN DFPT Γ-point phonons, permittivity and Born charges with their ground state (16 atoms, 75 k-points, further k-points of its own for the field's response): 27 s on 16 vCPUs (AMD EPYC).", "pydefect, finite-size charge corrections, 31 runs: 2 to 3 s each on 4 vCPUs, summing to 69 s.", "Our DFT code, DD-RSH-CAM single point of a supercell, 6 runs (64 atoms, 1 k-point): from 3.9 min to 23 min (spin-polarised) on 4 vCPUs (Intel Xeon), summing to 78 min.", "Its runs, timed or not, include those on the perfect crystal, and the semilocal search for the defect's structures."]}}